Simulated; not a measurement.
{"formula": "Sc2ZrRh4Zn", "space_group": "R-3m", "property": "electric field gradients and quadrupole couplings", "method": {"name": "r²SCAN", "program": "dft", "known_error": "In our tests on 74 crystals, 83 quadrupole couplings of various elements lay typically 10% from the measured ones, and within 25% four times in five, though small ones can be far off."}, "notes": ["The gradients are for atoms at rest. Vzz is the tensor's principal value of largest size. A coupling is the size of eQVzz/h, for the isotope's tabulated quadrupole moment Q (Stone, IAEA, INDC(NDS)-0833, 2021). A site's number counts its element's sites in the structure's order."], "caution": "Some of these results are doubtful; see the notes after them.", "values": {"sites": {"Sc": {"Vzz_1e21_V_per_m2": 0.54, "asymmetry": 0.0, "Vzz_axis": "along c (towards a neighbouring Rh)", "isotope": "45Sc", "quadrupole_coupling_size_MHz": 2.88, "highest_NQR_line_MHz": 0.616}, "Zr": {"Vzz_1e21_V_per_m2": 0.96, "asymmetry": 0.0, "isotope": "91Zr", "quadrupole_coupling_size_MHz": 4.07, "highest_NQR_line_MHz": 1.22}, "Rh1": {"Vzz_1e21_V_per_m2": 7.97, "asymmetry": 0.0}, "Rh2": {"Vzz_1e21_V_per_m2": -3.92, "asymmetry": 0.0}, "Zn": {"Vzz_1e21_V_per_m2": -0.08, "asymmetry": 0.0, "isotope": "67Zn", "quadrupole_coupling_size_MHz": 0.227, "highest_NQR_line_MHz": 0.068}}}, "structure": {"cell": {"a": 4.489, "c": 21.957}, "sites": [["Sc", "6c", 0, 0, 0.2424], ["Zr", "3a", 0, 0, 0], ["Rh", "6c", 0, 0, 0.1227], ["Rh", "6c", 0, 0, 0.3747], ["Zn", "3b", 0, 0, 0.5]], "relaxed_in": "r²SCAN", "starting_structure": "a calculated one from the Alexandria database"}, "ground_state": {"method": "r²SCAN", "program": "dft", "energy_above_hull_meV_per_atom": 31, "magnetic_order": "none"}, "notes_on_the_results": {"notes": ["At Zr, Rh1, Rh2 and Zn, a coarser mesh of k-points may change the gradient by up to a quarter, or by 0.04 × 10²¹ V/m² where it is small."]}, "run_times": {"this_property": ["r²SCAN single point with electric field gradients (8 atoms, 2,916 k-points): 13 s on 16 vCPUs (AMD EPYC).", "r²SCAN single point with electric field gradients (8 atoms, 1,372 k-points): 24 s on 4 vCPUs (AMD EPYC).", "Together these used 5.1 vCPU-minutes."]}}